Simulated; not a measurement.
{"step": "H in the O vacancy → the vacancy + H on a nearby anion, in a cell of charge +1", "site": "a vacancy of O", "place": "1.9 Å into the amorphous Al₂O₃ from interface 1, amorphous ZrO₂ under amorphous Al₂O₃", "stack": "amorphous ZrO₂ on amorphous Al₂O₃", "series": ["the reactions of one O vacancy (at O228, a vacancy of O) in a stack of amorphous ZrO₂ on amorphous Al₂O₃, by the reagent", "the step H in the O vacancy → the vacancy + H on a nearby anion, in a cell of charge +1, at the O vacancy of amorphous Al₂O₃ in a stack of amorphous ZrO₂ on amorphous Al₂O₃, by its depth at interface 1, amorphous ZrO₂ under amorphous Al₂O₃", "H in the O vacancy → the vacancy + H on a nearby anion, in a cell of charge +1, at the vacancy that O228 leaves in a stack of amorphous HfO₂ on amorphous Al₂O₃, and in stacks made from the same glass, by the share of Zr among Hf and Zr"], "model": "The clean cell has 250 atoms and is 11.0 × 11.0 Å in the plane. It repeats 12 Å of amorphous ZrO₂ and 11 Å of amorphous Al₂O₃, with no vacuum. The periodic stack has 12 Å of amorphous ZrO₂ and 11 Å of amorphous Al₂O₃, with two abrupt interfaces and no hydrogen. Both glasses were melted and quenched together, with walls to keep their cations from mixing, on the learned potential NEP89, and then annealed on the learned potential PET-MAD, while a restraint kept the layers from polarising along the normal. This one was chosen from 8 that r²SCAN relaxed, by their energies, gaps, built-in fields and odd coordinations. It was made with Hf, of which Zr then replaced all. r²SCAN aged it by keeping whichever of 294 local disturbances lowered it, and relaxed its atoms and its period at a fixed area. The glass rearranged a little on that replacement, with atoms moving by up to 1.3 Å. It is one model of many possible local structures.", "method": "Plane-wave PAW DFT in our DFT code, with waves that fade out about a cutoff of 510 eV and end at 561, the one k-point (¼, ¼, ¼) and 0.01 eV of Gaussian smearing. A model of springs sketched routes for this step, with its possible partners and the sides from which they meet. A learned potential followed those, and proposed 4 routes. The meta-GGA r²SCAN took a single point at each one's top, and relaxed the ends of each, with all atoms free in a fixed lattice. It ran a climbing-image nudged elastic band of five inner images on 1 of them. The screened hybrid HSE06 then relaxed that route's ends and band again. The values in the double range-separated hybrid HISS are single points on HSE06's structures. A charge's periodic images are removed by this study's own solution of Komsa and Pasquarello's model for layered dielectrics. A band edge is the bulk's in the same functional, lined up by the potential in its layer. Every functional's start, top and end were solved with a search for lower electronic states. This is one step at one site of one model, and another mechanism can be lower. The energies have no vibrations, tunnelling or temperature.", "known_errors": "Against 10 measured activation energies of H₂'s reaction with dangling bonds and of the H's loss, with zero-point terms, HSE06 was 0.35 eV off on average (16% of their size). That missed our marks, but beat predicting no change between like cases. The others' mean misses were: HISS 0.36 eV (17%), r²SCAN 0.39 eV (18%). At the Si and Ge of a channel, its barriers counted from H₂ in the gas were on average 0.33 eV too low (21%), and its energies to free an H atom 0.48 eV too high (18%). Some of the measured barriers count from H₂ dissolved in the oxide, which could move that first error by 0.1 eV (6%) either way. Those are all in Si, SiGe, SiC or SiO₂, and no other material's, passivant's or step's energy was checked. In 162 cases drawn at random, a wider search from another seed found a top over 0.1 eV lower in r²SCAN for 11, by up to 1.05 eV (65% of its barrier). In 124 cases, VASP's r²SCAN barrier on the same structures differed by 0.01 eV on average (0.9%).", "notes": ["In r²SCAN another route's start, with the reactants placed otherwise, lies 0.16 eV under this one's, so the barrier from there is that much higher.", "In r²SCAN another route's end, with the products placed otherwise, lies 0.39 eV under this one's, so the barrier from there is that much higher."], "conventions": "The reaction energy is the end's less the start's. Each is this route's own local minimum, with the reactants or the products side by side, and their lowest form can lie well under it. Atoms keep their numbers in the clean stack, but for added ones and the site's own H, which follow those, and z runs across the layers. Each near atom is given in one periodic image, so a bond may cross the cell's edge. An IAO charge is an atom's charge in our DFT code's intrinsic atomic orbitals. This thin cell's gap is wider than the bulk's, so it can hold a carrier on atoms that it would leave in a thick layer.", "bonds_in_HSE06": {"broken": ["O116–Al123", "Al131–H251", "Al140–H251"], "formed": ["O116–H251", "Al124–Al140"]}, "barrier_eV": {"HSE06": 2.13, "HISS": 2.4, "r²SCAN": 2.2}, "reverse_barrier_eV": {"HSE06": 1.23, "HISS": 1.32, "r²SCAN": 1.07}, "reaction_energy_eV": {"HSE06": 0.9, "HISS": 1.08, "r²SCAN": 1.12}, "agreement_of_the_functionals": {"spread_of_the_barrier": "0.27 eV, or 13% of HSE06's barrier", "all_give_the_reaction_energy_one_sign": true}, "paths": {"HSE06": {"distance_along_it_angstrom": [0.0, 0.68, 1.37, 2.03, 2.77, 3.53, 4.2], "uncorrected_energy_eV": [0.0, 0.06, 0.71, 2.11, 1.26, 0.98, 0.91], "lengths_angstrom": {"O116–Al123": [2.04, 2.2, 2.47, 2.67, 2.68, 2.62, 2.65], "O116–H251": [2.54, 2.47, 2.0, 1.28, 0.98, 0.97, 0.98], "Al124–Al140": [3.43, 3.42, 3.34, 3.14, 2.85, 2.82, 2.78], "Al131–H251": [1.83, 1.85, 1.75, 1.94, 2.21, 2.44, 2.67], "Al140–H251": [1.77, 1.81, 1.81, 1.75, 2.05, 2.28, 2.36]}}, "r²SCAN": {"distance_along_it_angstrom": [0.0, 0.73, 1.29, 2.04, 2.75, 3.52, 4.1], "uncorrected_energy_eV": [0.0, 0.07, 0.63, 2.18, 1.46, 1.2, 1.13], "lengths_angstrom": {"O116–Al123": [2.04, 2.2, 2.38, 2.61, 2.64, 2.62, 2.65], "O116–H251": [2.54, 2.45, 2.06, 1.27, 0.98, 0.98, 0.99], "Al124–Al140": [3.42, 3.44, 3.37, 3.14, 2.86, 2.81, 2.78], "Al131–H251": [1.82, 1.83, 1.74, 1.92, 2.2, 2.47, 2.67], "Al140–H251": [1.77, 1.79, 1.77, 1.74, 2.06, 2.3, 2.37]}}}, "hydrogen's_vibrations_in_r²SCAN": {"moving_atoms_with_all_others_held": ["H251"], "harmonic_modes_per_cm": {"start": [841, 1089, 1573], "top": ["1311i", 868, 1754], "end": [765, 1198, 3144]}, "zero_point_energy_to_add_eV": {"barrier": {"H": -0.055, "D": -0.039}, "reverse_barrier": {"H": -0.154, "D": -0.109}, "reaction_energy": {"H": 0.099, "D": 0.07}}}, "rates": {"about": "Estimates as (kT/h) exp(−barrier/kT), with any zero-point term above, and with no entropy or tunnelling. They are for atoms that already lie as at that end, so the supply of a reactant isn't in them. A barrier under 0.15 eV has none, nor has a path with no top between its ends, or an end that is held or that lies over a dip. The isotope ratio is from the harmonic partition functions of the modes above. An error of 0.1 eV is a factor of 18 at 125 °C, and of 6 at 400 °C.", "forward at 125 °C": {"log10_per_second": {"HSE06": -13.3, "HISS": -16.8, "r²SCAN": -14.2}, "spread_in_decades": 3.5, "rate_over_that_with_D_for_every_moving_H": 1.7}, "forward at 400 °C": {"log10_per_second": {"HSE06": -2.4, "HISS": -4.4, "r²SCAN": -2.9}, "spread_in_decades": 2.0, "rate_over_that_with_D_for_every_moving_H": 1.5}, "reverse at 125 °C": {"log10_per_second": {"HSE06": -0.7, "HISS": -1.8, "r²SCAN": 1.3}, "spread_in_decades": 3.1, "rate_over_that_with_D_for_every_moving_H": 3.9}, "reverse at 400 °C": {"log10_per_second": {"HSE06": 5.1, "HISS": 4.4, "r²SCAN": 6.3}, "spread_in_decades": 1.9, "rate_over_that_with_D_for_every_moving_H": 2.3}}, "electrons_in_HSE06": {"gap of amorphous ZrO₂, eV": 5.06, "start": {"iao_charges": {"H251": -0.27, "Al140": 1.33, "Al131": 1.24, "Al124": 1.28, "O116": -0.9}}, "top": {"iao_charges": {"H251": 0.15, "Al140": 1.25, "Al131": 1.06, "Al124": 1.11, "O116": -0.86}, "localised orbitals over the valence edge of amorphous ZrO₂": [{"eV": 1.3, "spin": "both", "filling": 1.0, "largest_shares": {"H251": 0.25, "O116": 0.2, "Al124": 0.09, "Al131": 0.08}}]}, "end": {"iao_charges": {"H251": 0.38, "Al140": 1.02, "Al131": 1.03, "Al124": 1.06, "O116": -0.78}, "localised orbitals over the valence edge of amorphous ZrO₂": [{"eV": 1.3, "spin": "both", "filling": 1.0, "largest_shares": {"Al140": 0.24, "Al131": 0.17, "Al124": 0.15, "O88": 0.06}}]}}, "ends_in_HSE06": {"start": [{"atom": "H251", "bonds_angstrom": {"Al140": 1.775, "Al131": 1.826}, "bond_angles_degrees": [134.2]}, {"atom": "Al140", "bonds_angstrom": {"O116": 1.702, "O78": 1.774, "H251": 1.775, "O63": 1.787}, "bond_angles_degrees": [94.1, 94.1, 95.3, 118.1, 122.6, 133.6]}, {"atom": "Al131", "bonds_angstrom": {"O82": 1.695, "O88": 1.732, "O247": 1.742, "H251": 1.826}, "bond_angles_degrees": [85.9, 96.0, 110.2, 113.3, 116.6, 132.1]}, {"atom": "Al124", "bonds_angstrom": {"O220": 1.767, "O88": 1.896, "O232": 1.897, "O176": 1.915}, "bond_angles_degrees": [83.7, 87.2, 97.5, 97.7, 156.3, 162.7]}, {"atom": "O116", "bonds_angstrom": {"Al140": 1.702, "Al152": 1.833, "Al123": 2.043}, "bond_angles_degrees": [90.6, 111.9, 153.8]}], "end": [{"atom": "H251", "bonds_angstrom": {"O116": 0.983}}, {"atom": "Al140", "bonds_angstrom": {"O116": 1.783, "O78": 1.809, "O63": 1.847, "Al124": 2.783}, "bond_angles_degrees": [91.1, 103.3, 108.4, 110.3, 118.9, 120.6]}, {"atom": "Al131", "bonds_angstrom": {"O82": 1.721, "O88": 1.751, "O247": 1.787}, "bond_angles_degrees": [105.0, 111.7, 112.3]}, {"atom": "Al124", "bonds_angstrom": {"O220": 1.779, "O232": 1.942, "O176": 1.944, "O88": 1.948, "Al140": 2.783}}, {"atom": "O116", "bonds_angstrom": {"H251": 0.983, "Al140": 1.783, "Al152": 1.901}, "bond_angles_degrees": [114.1, 114.5, 116.8]}]}, "near_atoms_in_HSE06_angstrom": {"start": {"H251": [0.76, -0.71, 0.04], "O116": [-1.39, 0.54, 0.59], "Al140": [-0.44, -0.66, 1.35], "Al131": [0.69, -0.51, -1.77], "O247": [0.33, 1.2, -1.75], "O191": [0.95, 1.92, 0.87], "Al152": [-0.92, 2.22, 1.14], "Al124": [2.75, -0.75, 0.1], "Al134": [1.73, 2.03, -0.9], "O88": [2.38, -0.86, -1.75], "O176": [2.53, -0.14, 1.9], "O78": [-0.6, -2.42, 1.49], "O63": [0.0, -0.43, 3.06], "O221": [-2.59, 0.57, -1.81], "O244": [0.57, -3.13, -1.07], "O232": [3.33, 1.01, -0.33], "O100": [-2.29, 2.84, 0.1], "Al123": [-3.11, 1.26, -0.23], "O119": [-1.5, 2.04, 2.8], "O220": [2.74, -2.49, 0.44], "O188": [-3.85, 0.47, 1.23], "Al128": [1.79, -0.69, 3.49], "Al165": [-0.38, -2.9, 3.28]}, "top, those over 0.1 Å from the start": {"H251": [0.0, 0.0, 0.0], "O116": [-1.06, 0.37, 0.61], "Al140": [-0.29, -0.92, 1.46], "O191": [0.97, 2.02, 0.85], "Al124": [2.53, -0.76, 0.1], "O78": [-0.54, -2.67, 1.65], "O63": [0.03, -0.51, 3.14], "Al123": [-3.36, 1.34, -0.34], "O119": [-1.57, 1.88, 2.76], "O188": [-3.7, 0.46, 1.2], "Al165": [-0.29, -3.03, 3.46]}, "end, those over 0.1 Å from the start": {"H251": [-1.51, 0.25, -0.3], "O116": [-1.23, 0.38, 0.64], "Al140": [-0.03, -0.81, 1.21], "Al131": [0.65, -0.57, -1.64], "Al124": [2.53, -0.78, 0.11], "O78": [-0.5, -2.53, 1.51], "O221": [-2.59, 0.59, -1.64], "O232": [3.21, 0.99, -0.32], "O100": [-2.37, 2.77, 0.13], "Al123": [-3.49, 1.4, -0.3], "O119": [-1.53, 1.93, 2.78]}}, "run_times": ["r²SCAN relaxation in our DFT code (250 atoms): 46 s on 16 vCPUs (AMD EPYC).", "r²SCAN single point with a search for lower states in our DFT code, 4 runs (250 atoms): 138 to 376 s each on 16 vCPUs (AMD EPYC, Intel Xeon 6975P-C).", "sketches of the reaction's routes from a model of springs: 4 s on 2 vCPUs (Intel Xeon).", "searches for saddles and their ends with a learned potential, and not DFT (250 atoms): 55 s on one shared H100.", "r²SCAN single point in our DFT code, 4 runs (250 atoms): 51 to 57 s each on 16 vCPUs (AMD EPYC, Intel Xeon).", "r²SCAN relaxation of a reaction's end in our DFT code, 8 runs (250 atoms): 71 to 486 s each on 16 vCPUs (AMD EPYC, Intel Xeon).", "r²SCAN elastic band in our DFT code (250 atoms): 1,251 s on 16 vCPUs (Intel Xeon).", "HSE06 relaxation in our DFT code (250 atoms): 357 s on 16 vCPUs (AMD EPYC).", "HSE06 single point with a search for lower states in our DFT code (250 atoms): 613 s on 32 vCPUs (AMD EPYC).", "HSE06 relaxation of a reaction's end in our DFT code (250 atoms): 385 s on 16 vCPUs (AMD EPYC).", "HSE06 relaxation of a reaction's end in our DFT code (250 atoms): 18 s on one H100.", "HSE06 elastic band in our DFT code (250 atoms): 96 s on one H100.", "HSE06 single point with a search for lower states in our DFT code, 3 runs (250 atoms): 38 to 39 s each on one H100.", "HISS single point with a search for lower states in our DFT code, 3 runs (250 atoms): 55 to 56 s each on one H100.", "HISS single point with a search for lower states in our DFT code (250 atoms): 638 s on 32 vCPUs (AMD EPYC).", "r²SCAN displacements of hydrogen in our DFT code, 3 runs (250 atoms): 246 to 512 s each on 16 vCPUs (AMD EPYC, Intel Xeon)."]}